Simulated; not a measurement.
{"material": "Be(0001) on Al₂O₃(100) (β-gallia structure)", "family": "metal films on ceramics with which they would react", "design": {"metal": "Be(0001)", "substrate": "theta-Al2O3(100)"}, "interface": "Be(0001) on Al₂O₃(100) (β-gallia structure)", "metal_structure": "hcp", "model": "A clean film on a clean face, at 0 K. It is strained to a common cell with at least six of its atoms to a layer, and never to a smaller one or a multiple of that, even where the two lattices match, so it usually meets the face at many different sites. The work of adhesion is the work to part them, or twice the metal's surface energy if that is less. The contact angle follows from it by the Young–Dupré equation.", "method": "r²SCAN+rVV10 with PAW, in the DFT code. The learned potential PET-MAD searched for the face's reconstruction and the film's placing, and DFT relaxed the lowest that it found, with the ceramic's lower half held and the film's outer layers rigid. There is no dipole correction. Each material's crystal, the ceramic's surface energy and the metal's were calculated once beforehand, and aren't among this design's timed runs. The crystals are from the DFT code, and a surface energy whose method isn't given above is from the DFT code.", "check_against_measurements": {"summary": "This method failed its check. On 45 pairs that would react, changes in the work of adhesion were 1.3 J/m² from those of liquid drops, mostly read at second hand, where 0.45 was allowed and predicting none gives 0.94. Under half of the large changes had the right sign. The drops' works were divided by 0.78, for temperature. A real drop lies on the products of its reaction, while this film lies on the unreacted crystal. The angle was not scored, and the height and any barrier are unchecked.", "properties": {}}, "work_of_adhesion_J_per_m2": 0.33, "work_to_part_J_per_m2": 0.33, "work_to_part_before_sides_relax_J_per_m2": 0.34, "work_to_part_by_PET_MAD_J_per_m2": 0.04, "given_back_as_sides_relax_J_per_m2": {"film": 0.0, "ceramic": 0.0}, "contact_angle_degrees": 146, "metal_surface_energy_J_per_m2": 1.99, "ceramic_surface_energy_mean_of_both_faces_J_per_m2": 1.01, "first_layer_above_highest_ceramic_atom_angstrom": 3.22, "first_layer_to_nearest_ceramic_atom": {"Be–O": {"least_angstrom": 3.21, "mean_angstrom": 3.44, "film_atoms": 15, "film_atoms_near_the_least": 12, "near_means_within_angstrom": 0.35}, "Be–Al": {"least_angstrom": 3.54, "mean_angstrom": 3.84, "film_atoms": 15, "film_atoms_near_the_least": 8, "near_means_within_angstrom": 0.35}}, "in_the_top_angstrom_of_a_cell_of_the_bare_face": "2 O and 2 Al", "area_angstrom2": 65.2, "film_principal_strains": [-0.0068, -0.0106], "angle_as_laid_between_film_shortest_in_plane_bond_and_face_shortest_repeat_degrees": 30.1, "k_mesh": [3, 3, 1], "electron_barrier_with_HSE06_edges_eV": 3.95, "ceramic_HSE06_gap_on_its_mesh_eV": 6.63, "barrier_range_over_the_middle_atoms_eV": 0.23, "barrier_definition": "The bulk's HSE06 conduction edge, lined up on the electrostatic potential at the slab's middle atoms, less the slab's r²SCAN+rVV10 Fermi level. The range is the span of those atoms' line-ups. That span is between single sites of a thin, relaxed slab, and isn't the mean's error. In 173 test designs the innermost atoms alone moved the mean by at most about 0.25 eV.", "crystals": ["Al₂O₃ is indexed in C2/m, with a = 11.780 Å, b = 2.905 Å, c = 5.611 Å, β = 104.1°, as DFT relaxed it. It started from the Crystallography Open Database's entry 1200005, which PET-MAD relaxed first."], "structure_relaxed_by_PET_MAD": {"cell_angstrom": [[5.81, 5.611, 0.0], [-5.81, 5.611, 0.0], [0.0, 0.0, 29.492]], "elements": ["O", "O", "O", "O", "O", "O", "O", "O", "Al", "Al", "Al", "Al", "Al", "Al", "Al", "Al", "O", "O", "O", "O", "O", "O", "O", "O", "Al", "Al", "Al", "Al", "Al", "Al", "Al", "Al", "O", "O", "O", "O", "O", "O", "O", "O", "O", "O", "O", "O", "O", "O", "O", "O", "Al", "Al", "Al", "Al", "Al", "Al", "Al", "Al", "O", "O", "O", "O", "O", "O", "O", "O", "Al", "Al", "Al", "Al", "Al", "Al", "Al", "Al", "O", "O", "O", "O", "O", "O", "O", "O", "Be", "Be", "Be", "Be", "Be", "Be", "Be", "Be", "Be", "Be", "Be", "Be", "Be", "Be", "Be", "Be", "Be", "Be", "Be", "Be", "Be", "Be", "Be", "Be", "Be", "Be", "Be", "Be", "Be", "Be", "Be", "Be", "Be", "Be", "Be", "Be", "Be", "Be", "Be", "Be", "Be", "Be", "Be", "Be", "Be", "Be", "Be", "Be", "Be", "Be", "Be", "Be", "Be", "Be", "Be", "Be", "Be", "Be", "Be", "Be"], "positions_angstrom": [[-2.905, 8.298, 5.5], [0.0, 2.686, 5.5], [-0.0, 8.298, 5.5], [2.905, 8.298, 5.5], [-2.905, 5.85, 5.529], [0.0, 0.238, 5.529], [-0.0, 5.85, 5.529], [2.905, 5.85, 5.529], [-1.452, 7.078, 5.748], [1.452, 1.467, 5.748], [1.452, 7.078, 5.748], [-1.452, 1.467, 5.748], [2.905, 4.261, 6.349], [-0.0, 4.261, 6.349], [-0.0, 9.872, 6.349], [-2.905, 4.261, 6.349], [4.357, 4.24, 7.364], [1.452, 4.24, 7.364], [-4.357, 4.24, 7.364], [-1.453, 4.24, 7.364], [-1.453, 7.108, 7.562], [1.452, 1.496, 7.562], [1.452, 7.108, 7.562], [-1.453, 1.496, 7.562], [-2.905, 7.07, 8.522], [-0.0, 1.459, 8.522], [-0.0, 7.07, 8.522], [2.905, 7.07, 8.522], [4.357, 4.338, 9.262], [1.452, 4.338, 9.262], [-4.357, 4.338, 9.262], [-1.452, 4.338, 9.262], [2.905, 5.516, 9.298], [0.0, 5.516, 9.298], [0.0, 11.127, 9.298], [-2.905, 5.516, 9.298], [2.905, 2.982, 9.436], [-0.0, 2.982, 9.436], [-0.0, 8.594, 9.436], [-2.905, 2.982, 9.436], [-1.452, 9.78, 11.195], [1.453, 4.168, 11.194], [1.453, 9.779, 11.194], [-1.452, 4.168, 11.195], [-1.451, 7.266, 11.31], [1.454, 1.654, 11.309], [1.454, 7.266, 11.308], [-1.451, 1.655, 11.31], [2.906, 2.826, 11.381], [0.001, 2.826, 11.381], [0.001, 8.438, 11.381], [-2.904, 2.826, 11.381], [-1.449, 5.707, 12.091], [-4.354, 5.707, 12.09], [1.456, 5.707, 12.09], [4.36, 5.707, 12.091], [-2.902, 5.67, 13.063], [0.003, 0.059, 13.063], [0.003, 5.671, 13.062], [2.907, 5.672, 13.063], [2.906, 2.92, 13.275], [0.001, 2.92, 13.274], [0.002, 8.531, 13.276], [-2.905, 2.919, 13.275], [-1.452, 8.512, 14.282], [1.453, 2.9, 14.281], [1.454, 8.512, 14.284], [-1.452, 2.9, 14.281], [-2.902, 5.697, 14.887], [0.003, 0.086, 14.888], [0.003, 5.696, 14.887], [2.908, 5.696, 14.887], [-1.451, 6.925, 15.102], [-4.356, 6.926, 15.103], [1.453, 6.925, 15.106], [4.359, 6.926, 15.102], [4.36, 4.475, 15.129], [1.455, 4.474, 15.129], [-4.355, 4.475, 15.132], [-1.45, 4.475, 15.126], [-1.258, 10.819, 18.54], [-1.258, 13.06, 18.526], [-3.195, 14.186, 18.555], [-5.132, 15.309, 18.536], [0.674, 14.185, 18.552], [-1.258, 15.31, 18.52], [-3.193, 16.432, 18.562], [0.677, 11.938, 18.552], [2.617, 15.31, 18.546], [0.677, 16.432, 18.555], [-1.258, 17.552, 18.539], [2.616, 13.061, 18.546], [2.616, 17.55, 18.559], [0.678, 18.674, 18.538], [-1.259, 19.797, 18.542], [0.031, 10.817, 20.397], [0.03, 13.063, 20.394], [-1.901, 14.186, 20.391], [-3.842, 15.309, 20.391], [1.968, 14.187, 20.392], [0.029, 15.31, 20.393], [-1.902, 16.431, 20.393], [-3.842, 17.554, 20.394], [3.906, 15.309, 20.392], [1.968, 16.43, 20.395], [0.031, 17.556, 20.396], [-1.903, 18.675, 20.393], [-1.903, 11.942, 20.393], [-3.842, 13.063, 20.392], [0.032, 19.798, 20.396], [-1.265, 10.818, 22.207], [-1.265, 13.063, 22.207], [-3.202, 14.185, 22.207], [-5.138, 15.307, 22.207], [0.672, 14.185, 22.207], [-1.265, 15.307, 22.207], [-3.202, 16.43, 22.207], [0.672, 11.94, 22.207], [2.608, 15.307, 22.207], [0.672, 16.43, 22.207], [-1.265, 17.552, 22.207], [2.608, 13.063, 22.207], [2.608, 17.552, 22.207], [0.672, 18.674, 22.207], [-1.265, 19.796, 22.207], [0.026, 10.818, 23.992], [0.026, 13.063, 23.992], [-1.91, 14.185, 23.992], [-3.847, 15.307, 23.992], [1.963, 14.185, 23.992], [0.026, 15.307, 23.992], [-1.91, 16.43, 23.992], [-3.847, 17.552, 23.992], [3.899, 15.307, 23.992], [1.963, 16.43, 23.992], [0.026, 17.552, 23.992], [-1.91, 18.674, 23.992], [-1.91, 11.94, 23.992], [-3.847, 13.063, 23.992], [0.026, 19.796, 23.992]]}, "structure_relaxed_by_DFT": {"cell_angstrom": [[5.81, 5.611, 0.0], [-5.81, 5.611, 0.0], [0.0, 0.0, 29.492]], "elements": ["O", "O", "O", "O", "O", "O", "O", "O", "Al", "Al", "Al", "Al", "Al", "Al", "Al", "Al", "O", "O", "O", "O", "O", "O", "O", "O", "Al", "Al", "Al", "Al", "Al", "Al", "Al", "Al", "O", "O", "O", "O", "O", "O", "O", "O", "O", "O", "O", "O", "O", "O", "O", "O", "Al", "Al", "Al", "Al", "Al", "Al", "Al", "Al", "O", "O", "O", "O", "O", "O", "O", "O", "Al", "Al", "Al", "Al", "Al", "Al", "Al", "Al", "O", "O", "O", "O", "O", "O", "O", "O", "Be", "Be", "Be", "Be", "Be", "Be", "Be", "Be", "Be", "Be", "Be", "Be", "Be", "Be", "Be", "Be", "Be", "Be", "Be", "Be", "Be", "Be", "Be", "Be", "Be", "Be", "Be", "Be", "Be", "Be", "Be", "Be", "Be", "Be", "Be", "Be", "Be", "Be", "Be", "Be", "Be", "Be", "Be", "Be", "Be", "Be", "Be", "Be", "Be", "Be", "Be", "Be", "Be", "Be", "Be", "Be", "Be", "Be", "Be", "Be"], "positions_angstrom": [[-2.905, 8.298, 5.5], [0.0, 2.686, 5.5], [0.0, 8.298, 5.5], [2.905, 8.298, 5.5], [-2.905, 5.85, 5.529], [0.0, 0.238, 5.529], [0.0, 5.85, 5.529], [2.905, 5.85, 5.529], [-1.452, 7.078, 5.748], [1.452, 1.467, 5.748], [1.452, 7.078, 5.748], [-1.452, 1.467, 5.748], [2.905, 4.261, 6.349], [-0.0, 4.261, 6.349], [-0.0, 9.872, 6.349], [-2.905, 4.261, 6.349], [4.357, 4.24, 7.364], [1.452, 4.24, 7.364], [-4.357, 4.24, 7.364], [-1.453, 4.24, 7.364], [-1.453, 7.108, 7.562], [1.452, 1.496, 7.562], [1.452, 7.108, 7.562], [-1.453, 1.496, 7.562], [-2.905, 7.07, 8.522], [-0.0, 1.459, 8.522], [-0.0, 7.07, 8.522], [2.905, 7.07, 8.522], [4.357, 4.338, 9.262], [1.452, 4.338, 9.262], [-4.357, 4.338, 9.262], [-1.452, 4.338, 9.262], [2.905, 5.516, 9.298], [0.0, 5.516, 9.298], [0.0, 11.127, 9.298], [-2.905, 5.516, 9.298], [2.905, 2.982, 9.436], [0.0, 2.982, 9.436], [0.0, 8.594, 9.436], [-2.905, 2.982, 9.436], [-1.452, 9.776, 11.192], [1.452, 4.165, 11.192], [1.452, 9.776, 11.192], [-1.452, 4.165, 11.191], [-1.452, 7.264, 11.307], [1.453, 1.653, 11.307], [1.452, 7.264, 11.307], [-1.452, 1.653, 11.307], [2.905, 2.823, 11.382], [0.0, 2.823, 11.382], [-0.0, 8.434, 11.382], [-2.905, 2.823, 11.382], [-1.452, 5.705, 12.087], [-4.357, 5.705, 12.088], [1.452, 5.705, 12.088], [4.357, 5.705, 12.087], [-2.905, 5.669, 13.056], [-0.0, 0.058, 13.056], [-0.0, 5.669, 13.056], [2.905, 5.67, 13.056], [2.905, 2.917, 13.264], [-0.0, 2.917, 13.264], [-0.0, 8.528, 13.264], [-2.905, 2.917, 13.264], [-1.452, 8.51, 14.273], [1.452, 2.899, 14.273], [1.452, 8.51, 14.273], [-1.452, 2.899, 14.273], [-2.905, 5.695, 14.878], [0.0, 0.084, 14.878], [0.0, 5.695, 14.878], [2.905, 5.695, 14.877], [-1.452, 6.922, 15.088], [-4.357, 6.923, 15.087], [1.452, 6.923, 15.087], [4.358, 6.924, 15.089], [4.357, 4.474, 15.112], [1.453, 4.474, 15.112], [-4.358, 4.473, 15.113], [-1.452, 4.473, 15.115], [-1.263, 10.819, 18.324], [-1.264, 13.059, 18.301], [-3.202, 14.185, 18.349], [-5.139, 15.31, 18.321], [0.666, 14.185, 18.345], [-1.264, 15.311, 18.294], [-3.2, 16.432, 18.369], [0.669, 11.939, 18.349], [2.608, 15.31, 18.335], [0.668, 16.432, 18.354], [-1.263, 17.552, 18.32], [2.608, 13.061, 18.336], [2.61, 17.55, 18.364], [0.67, 18.672, 18.324], [-1.265, 19.797, 18.332], [0.034, 10.816, 20.197], [0.033, 13.061, 20.191], [-1.9, 14.186, 20.183], [-3.841, 15.309, 20.188], [1.97, 14.186, 20.189], [0.032, 15.309, 20.191], [-1.899, 16.429, 20.188], [-3.841, 17.554, 20.193], [3.907, 15.31, 20.183], [1.968, 16.429, 20.193], [0.034, 17.555, 20.197], [-1.902, 18.672, 20.183], [-1.9, 11.942, 20.188], [-3.841, 13.061, 20.188], [0.035, 19.797, 20.192], [-1.263, 10.818, 22.008], [-1.263, 13.063, 22.008], [-3.199, 14.185, 22.008], [-5.136, 15.308, 22.008], [0.674, 14.185, 22.008], [-1.263, 15.308, 22.008], [-3.199, 16.43, 22.008], [0.674, 11.941, 22.008], [2.61, 15.308, 22.008], [0.674, 16.43, 22.008], [-1.263, 17.552, 22.008], [2.61, 13.063, 22.008], [2.61, 17.552, 22.008], [0.674, 18.674, 22.008], [-1.263, 19.797, 22.008], [0.028, 10.818, 23.793], [0.028, 13.063, 23.793], [-1.908, 14.185, 23.793], [-3.845, 15.308, 23.793], [1.965, 14.185, 23.793], [0.028, 15.308, 23.793], [-1.908, 16.43, 23.793], [-3.845, 17.552, 23.793], [3.902, 15.308, 23.793], [1.965, 16.43, 23.793], [0.028, 17.552, 23.793], [-1.908, 18.674, 23.793], [-1.908, 11.941, 23.793], [-3.845, 13.063, 23.793], [0.028, 19.797, 23.793]]}, "notes_on_the_results": {"warnings": ["By PET-MAD's energies of known phases, these two would react, by 0.17 eV an atom. This is their contact before any new phase has grown."]}, "run_times": ["search of a film's placings with PET-MAD (140 atoms): 110 s on 16 vCPUs (AMD EPYC).", "r²SCAN+rVV10 relaxation of a slab, 5 runs (60 to 140 atoms): 26 to 96 s each on 16 vCPUs (AMD EPYC, Intel Xeon).", "r²SCAN+rVV10 relaxation of a joined cell (140 atoms): 169 s on 16 vCPUs (AMD EPYC).", "r²SCAN+rVV10 relaxation of a bare slab, 2 runs (80 atoms): 41 to 84 s each on 16 vCPUs (AMD EPYC).", "r²SCAN+rVV10 relaxation of a bare film in the DFT code, 2 runs (60 atoms): 31 to 92 s each on 16 vCPUs (AMD EPYC, Intel Xeon).", "r²SCAN+rVV10 single point of a crystal (10 atoms): 7 s on 16 vCPUs (AMD EPYC).", "HSE06 single point of a crystal (10 atoms): 13 s on 16 vCPUs (AMD EPYC).", "r²SCAN+rVV10 single point of a joined cell (140 atoms): 25 s on 16 vCPUs (Intel Xeon)."]}